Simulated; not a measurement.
{"material": "P-62m TaN(10-10) on P4/mbm Hf₃Ge₂(100)", "family": "joints between two conductors", "design": {"substrate": "Hf3Ge2", "film": "TaN", "fit": 1}, "method": "One abrupt interface between two stoichiometric slabs in vacuum, at 0 K, with the film strained to the substrate. Indices are on the axes of each space group's standard setting. Each crystal was relaxed beforehand in r²SCAN+rVV10 in VASP. The learned potential PET-MAD ranked its faces and endings, and with D3 chose the arrangement, and but for magnetic metals and some other magnets set the film's thinning and inner displacements and each slab's far face, which DFT holds as they are. r²SCAN+rVV10 in our DFT code (PAW, 480 eV, dipole correction) relaxed up to 6 Å on each side of the interface, and the same atoms of each slab alone, for up to three pairs of endings. The values are those of the pair with the highest work of separation less the cost of its two cuts, which is the potential's less what the bare slabs gain in DFT.", "check_against_measurements": {"summary": "The works were compared with published values for 30 pairs. The 6 pairs of solid elements, whose values rest on estimated surface energies, were 0.27 J/m² off (root mean square), but the 24 of a metal on a carbide, nitride or boride, mostly measured as liquid drops and then raised by 28% (the median by which the solid metals' calculated surface energies exceed their liquids' measured surface tensions), were 1.3 J/m² too high on average, and their differences hardly beat predicting none (1.15 against 1.26 J/m²). The work functions of 41 faces, nearly all of elements, were 0.31 eV off, and 0.11 eV too low on average. Works between other compounds, and the distance, are unchecked. About a fifth of the library was added after this comparison: most of its magnets, ordered alloys and semimetals, every crystal of over 24 atoms, and those with Pr, Nd or a noble gas.", "properties": {"work of separation": {"bar": "missed, with an error in a change of 1.18 J/m², against a bar of 0.45 and 1.44 for predicting no change", "least_change_taken_as_resolved": "1.45 J/m²"}, "contact potential": {"bar": "missed, with an error in a change of 0.41 eV, against a bar of 0.30 and 0.82 for predicting no change", "least_change_taken_as_resolved": "0.45 eV"}}}, "warnings": ["Nothing tests how far the two crystals would react in time, or whether this interface could be grown. Other faces, endings or oxygen contents can give very different values."], "caution": "Some of these results are doubtful; see the notes after them.", "substrate": {"formula": "Hf3Ge2", "space_group": "P4/mbm", "lattice_lengths_A": [7.088, 7.088, 3.684], "face": "(100)", "cells_in_the_ending": 1, "outer_planes_before_relaxing": "Hf, HfGe at 1.1 Å, HfGe at 2.5 Å", "on_the_relaxed_bare_face": "each element's outermost atom lies at a depth of 0.0 Å for Hf and 0.7 Å for Ge", "bare_work_function_eV": 3.45}, "film": {"formula": "TaN", "space_group": "P-62m", "lattice_lengths_A": [5.193, 5.193, 2.905], "face": "(10-10)", "cells_in_the_ending": 1, "outer_planes_before_relaxing": "TaN, TaN at 1.8 Å", "on_the_relaxed_bare_face": "each element's outermost atom lies at a depth of 0.0 Å for N and 0.5 Å for Ta", "note": "The lattice lengths are the unstrained crystal's, and the bare levels the strained film's.", "bare_work_function_eV": 4.68}, "fit": "5 cells of TaN(10-10) on 3 of Hf₃Ge₂(100), with [1-216] along [01-1], in 78.3 Å² and 150 atoms; the film is strained by +3.2% and +0.6% in the plane and −1.5% along its normal", "values": {"work_of_separation_J_per_m2": 3.81, "shortest_distance_across_A": 2.08, "contact_potential_eV": 1.23}, "standard_errors": {"work_of_separation_J_per_m2": 0.06, "contact_potential_eV": 0.44, "shortest_distance_across_A": 0.02}, "definitions": {"work_of_separation_J_per_m2": "The energy to part the interface into two relaxed slabs, with the film still strained.", "shortest_distance_across_A": "The shortest distance between an atom of the substrate and one of the film.", "contact_potential_eV": "The film's work function less the substrate's, on the bare faces that join.", "standard_errors": "Rough allowances for tied endings, a field in a slab, charge in r²SCAN's bands or a semimetal's gap on the k-mesh. They aren't statistical, and leave out the method's own error."}, "search": ["the learned potential PET-MAD, with D3's dispersion, relaxed 96 placings of 6 pairs of endings, and has a work of separation of 4.02 J/m² for this one", "Hf₃Ge₂ ends, before relaxing and in one cell of its face, in Hf, HfGe at 1.1 Å, HfGe at 2.5 Å", "TaN ends, before relaxing and in one cell of its face, in TaN, TaN at 1.8 Å"], "other_endings": ["in the same DFT with TaN ending in TaN, TaN at 1.6 Å, TaN at 2.9 Å, which ranks 0.05 J/m² behind: contact potential +0.35 eV and work of separation 3.94 J/m², with a bare work function of 3.80 eV for TaN and N–Hf nearest across (its joined cell's furthest atom, of Ta, moved 1.19 Å)", "in the same DFT with TaN ending in TaN, TaN at 1.4 Å, TaN at 3.0 Å, which ranks 0.52 J/m² behind: contact potential +1.12 eV and work of separation 3.36 J/m², with a bare work function of 4.57 eV for TaN and N–Hf nearest across (its joined cell's furthest atom, of Hf, moved 0.92 Å)", "another pair of endings ties with the first, in this ranking or in the potential's alone, so its values could have come first"], "bonding": "shortest distance across 2.08 Å (N–Hf, the film's atom first); contacts within 1.17 times their covalent radii and 0.7 Å of both atoms' shortest: N–Hf 10.2 per nm² at 2.08–2.52 Å, Ta–Hf 5.1 per nm² at 2.74–3.49 Å, Ta–Ge 3.8 per nm² at 2.75–2.76 Å", "structure": {"cell_A": [[3.684, 7.088, 0.0], [-7.368, 7.088, 0.0], [0.0, 0.0, 40.32]], "symbols": "Ge Hf Hf Ge Hf Ge Hf Hf Ge Hf Ge Hf Hf Ge Hf Ge Hf Hf Ge Hf Ge Hf Hf Ge Hf Ge Hf Hf Ge Hf Ge Hf Hf Ge Hf Ge Hf Hf Ge Hf Ge Hf Hf Ge Hf Ge Hf Hf Ge Hf Ge Hf Hf Ge Hf Ge Hf Hf Ge Hf N Ta Ta N Ta N N Ta Ta N Ta N N Ta Ta N Ta N N Ta Ta N Ta N N Ta Ta N Ta N N Ta Ta N Ta N N Ta Ta N Ta N N Ta Ta N Ta N N Ta Ta N Ta N N Ta Ta N Ta N N Ta Ta N Ta N N Ta Ta N Ta N N Ta Ta N Ta N N Ta Ta N Ta N N Ta Ta N Ta N", "substrate_atoms": 60, "positions_from_the_learned_potential_A": [[-3.68, 9.78, 6.7], [-1.84, 11.66, 7.14], [-1.84, 8.35, 8.1], [-3.68, 13.27, 8.29], [-3.68, 10.64, 9.35], [-3.68, 8.01, 10.22], [-5.53, 5.89, 10.48], [-1.84, 9.43, 11.65], [-3.68, 11.56, 11.93], [-3.68, 7.09, 12.85], [-3.68, 9.71, 13.78], [-1.84, 11.84, 14.06], [-1.84, 8.3, 15.17], [-3.62, 13.27, 15.45], [-3.62, 10.61, 16.3], [-3.54, 8.06, 17.41], [-5.57, 5.94, 17.7], [-1.73, 9.68, 18.94], [-3.81, 11.41, 18.76], [-3.22, 7.43, 20.19], [0.0, 2.69, 6.7], [1.84, 4.57, 7.14], [-5.53, 8.35, 8.1], [-0.0, 6.18, 8.29], [0.0, 3.55, 9.35], [0.0, 0.92, 10.22], [1.84, 5.89, 10.48], [-5.53, 9.43, 11.65], [0.0, 4.47, 11.93], [0.0, 0.0, 12.85], [0.0, 2.62, 13.78], [1.84, 4.75, 14.06], [-5.56, 8.34, 15.33], [-0.03, 6.16, 15.41], [-0.1, 3.51, 16.52], [-0.26, 0.96, 17.58], [1.83, 5.84, 17.34], [-5.52, 9.25, 18.78], [0.53, 4.46, 19.3], [2.76, 6.4, 20.29], [0.0, 9.78, 6.7], [-1.84, 4.57, 7.14], [1.84, 8.35, 8.1], [-3.68, 6.18, 8.29], [-3.68, 3.55, 9.35], [0.0, 8.01, 10.22], [-1.84, 5.89, 10.48], [-1.84, 2.34, 11.65], [-3.68, 4.47, 11.93], [-0.0, 7.09, 12.85], [-0.0, 9.71, 13.78], [-1.84, 4.75, 14.06], [1.87, 8.27, 15.15], [-3.73, 6.19, 15.49], [-3.62, 3.62, 16.46], [0.08, 8.15, 17.23], [-1.85, 5.88, 17.5], [-1.78, 2.46, 20.01], [-3.61, 4.65, 19.25], [-0.19, 7.01, 19.5], [-0.26, 1.03, 33.62], [-5.98, 7.04, 33.28], [-3.56, 9.23, 32.0], [-5.53, 8.68, 31.96], [-5.72, 7.12, 30.45], [-0.29, 1.02, 30.26], [-5.07, 8.81, 29.24], [2.75, 6.41, 29.02], [-6.11, 8.52, 27.52], [-0.73, 0.9, 27.52], [-3.14, 7.83, 26.02], [-5.06, 8.81, 25.82], [-0.29, 1.01, 24.77], [-5.7, 7.12, 24.58], [-3.46, 9.25, 22.87], [-5.47, 8.72, 23.1], [-5.71, 7.17, 21.7], [-0.22, 1.11, 21.14], [-3.21, 12.38, 33.62], [-1.56, 11.3, 33.28], [-2.82, 6.4, 32.0], [-4.8, 5.84, 31.96], [-1.3, 11.37, 30.45], [-3.24, 12.36, 30.26], [-4.33, 5.98, 29.24], [-3.88, 10.66, 29.02], [-5.37, 5.69, 27.52], [-3.68, 12.24, 27.52], [-2.4, 5.0, 26.04], [-4.33, 5.98, 25.81], [-3.24, 12.37, 24.78], [-1.31, 11.38, 24.57], [-2.74, 6.41, 22.99], [-4.74, 5.86, 23.11], [-1.36, 11.38, 21.6], [-3.09, 12.49, 21.37], [-2.47, 9.54, 33.62], [-0.82, 8.46, 33.28], [-2.09, 3.56, 32.0], [-0.38, 10.1, 31.96], [-0.56, 8.53, 30.45], [-2.5, 9.52, 30.26], [0.09, 10.23, 29.24], [-3.14, 7.83, 29.02], [-0.95, 9.94, 27.52], [-2.94, 9.41, 27.52], [-1.66, 2.16, 26.03], [0.09, 10.24, 25.81], [-2.53, 9.51, 24.73], [-0.58, 8.54, 24.61], [-2.07, 3.56, 23.07], [-0.39, 10.17, 23.11], [-0.52, 8.56, 21.76], [-2.33, 9.52, 21.11], [-1.73, 6.71, 33.62], [-0.08, 5.62, 33.28], [2.34, 7.81, 32.0], [0.36, 7.26, 31.96], [0.17, 5.7, 30.45], [-1.77, 6.69, 30.26], [0.83, 7.4, 29.24], [-2.4, 4.99, 29.02], [-0.22, 7.1, 27.52], [-2.2, 6.57, 27.52], [2.77, 6.41, 26.03], [0.83, 7.41, 25.83], [-1.77, 6.69, 24.79], [0.19, 5.7, 24.65], [2.37, 7.84, 23.0], [0.39, 7.27, 23.19], [0.13, 5.62, 21.84], [-1.57, 6.7, 21.29], [-1.0, 3.87, 33.62], [0.66, 2.79, 33.28], [-4.3, 12.07, 32.0], [1.1, 4.43, 31.96], [0.91, 2.86, 30.45], [-1.03, 3.85, 30.26], [1.56, 4.56, 29.24], [-1.67, 2.16, 29.02], [0.52, 4.27, 27.52], [-1.47, 3.74, 27.52], [-3.87, 10.66, 26.02], [1.58, 4.56, 25.84], [-1.02, 3.84, 24.82], [0.92, 2.85, 24.61], [-4.23, 12.07, 23.0], [1.17, 4.38, 23.18], [0.82, 2.84, 21.7], [-0.98, 3.82, 21.43]], "relaxed_positions_A": [[-3.68, 9.78, 6.7], [-1.84, 11.66, 7.14], [-1.84, 8.35, 8.1], [-3.68, 13.27, 8.29], [-3.68, 10.64, 9.35], [-3.68, 8.01, 10.22], [-5.53, 5.89, 10.48], [-1.84, 9.43, 11.65], [-3.68, 11.56, 11.93], [-3.68, 7.09, 12.85], [-3.68, 9.71, 13.78], [-1.84, 11.84, 14.06], [-1.85, 8.29, 15.18], [-3.62, 13.26, 15.48], [-3.61, 10.6, 16.32], [-3.55, 8.03, 17.42], [-5.59, 5.91, 17.76], [-1.7, 9.63, 18.97], [-3.85, 11.34, 18.83], [-3.25, 7.35, 20.19], [0.0, 2.69, 6.7], [1.84, 4.57, 7.14], [-5.53, 8.35, 8.1], [-0.0, 6.18, 8.29], [0.0, 3.55, 9.35], [0.0, 0.92, 10.22], [1.84, 5.89, 10.48], [-5.53, 9.43, 11.65], [0.0, 4.47, 11.93], [0.0, 0.0, 12.85], [0.0, 2.62, 13.78], [1.84, 4.75, 14.06], [-5.55, 8.32, 15.31], [-0.03, 6.17, 15.42], [-0.02, 3.54, 16.53], [-0.29, 1.0, 17.57], [1.82, 5.85, 17.36], [-5.53, 9.15, 18.82], [0.76, 4.44, 19.43], [2.76, 6.42, 20.29], [0.0, 9.78, 6.7], [-1.84, 4.57, 7.14], [1.84, 8.35, 8.1], [-3.68, 6.18, 8.29], [-3.68, 3.55, 9.35], [0.0, 8.01, 10.22], [-1.84, 5.89, 10.48], [-1.84, 2.34, 11.65], [-3.68, 4.47, 11.93], [0.0, 7.09, 12.85], [0.0, 9.71, 13.78], [-1.84, 4.75, 14.06], [1.86, 8.28, 15.15], [-3.74, 6.19, 15.49], [-3.69, 3.6, 16.45], [0.09, 8.12, 17.24], [-1.88, 5.83, 17.44], [-1.75, 2.47, 20.05], [-3.58, 4.61, 19.21], [-0.28, 6.91, 19.48], [-0.24, 1.05, 33.62], [-5.95, 7.05, 33.27], [-3.54, 9.24, 32.0], [-5.51, 8.69, 31.96], [-5.7, 7.13, 30.45], [-0.27, 1.03, 30.26], [-5.04, 8.83, 29.24], [2.78, 6.42, 29.02], [-6.09, 8.53, 27.52], [-0.71, 0.91, 27.52], [-3.12, 7.84, 26.02], [-5.04, 8.82, 25.81], [-0.27, 1.03, 24.79], [-5.68, 7.14, 24.58], [-3.44, 9.26, 22.9], [-5.45, 8.73, 23.12], [-5.73, 7.18, 21.69], [-0.27, 1.13, 21.17], [-3.18, 12.39, 33.62], [-1.53, 11.31, 33.27], [-2.8, 6.41, 32.0], [-4.77, 5.85, 31.96], [-1.28, 11.38, 30.45], [-3.22, 12.37, 30.26], [-4.31, 5.99, 29.24], [-3.86, 10.68, 29.02], [-5.35, 5.7, 27.52], [-3.65, 12.25, 27.52], [-2.39, 5.01, 26.03], [-4.31, 5.99, 25.8], [-3.21, 12.37, 24.8], [-1.28, 11.39, 24.56], [-2.75, 6.41, 23.02], [-4.75, 5.88, 23.12], [-1.33, 11.46, 21.56], [-3.1, 12.51, 21.37], [-2.45, 9.55, 33.62], [-0.79, 8.47, 33.27], [-2.06, 3.57, 32.0], [-0.35, 10.11, 31.96], [-0.54, 8.55, 30.45], [-2.48, 9.53, 30.26], [0.11, 10.24, 29.24], [-3.12, 7.84, 29.02], [-0.93, 9.95, 27.52], [-2.92, 9.42, 27.52], [-1.65, 2.17, 26.03], [0.11, 10.25, 25.79], [-2.5, 9.53, 24.75], [-0.56, 8.56, 24.6], [-2.06, 3.57, 23.07], [-0.38, 10.16, 23.08], [-0.53, 8.55, 21.72], [-2.33, 9.52, 21.11], [-1.71, 6.72, 33.62], [-0.06, 5.64, 33.27], [2.36, 7.82, 32.0], [0.38, 7.27, 31.96], [0.2, 5.71, 30.45], [-1.74, 6.7, 30.26], [0.85, 7.41, 29.24], [-2.38, 5.0, 29.02], [-0.19, 7.11, 27.52], [-2.18, 6.58, 27.52], [2.78, 6.43, 26.03], [0.85, 7.42, 25.82], [-1.75, 6.71, 24.81], [0.2, 5.71, 24.65], [2.37, 7.85, 23.03], [0.39, 7.28, 23.18], [0.13, 5.6, 21.85], [-1.57, 6.69, 21.3], [-0.97, 3.88, 33.62], [0.68, 2.8, 33.27], [-4.27, 12.08, 32.0], [1.12, 4.44, 31.96], [0.93, 2.87, 30.45], [-1.0, 3.86, 30.26], [1.59, 4.57, 29.24], [-1.64, 2.17, 29.02], [0.54, 4.28, 27.52], [-1.44, 3.75, 27.52], [-3.84, 10.68, 26.03], [1.6, 4.57, 25.82], [-1.0, 3.86, 24.83], [0.95, 2.86, 24.61], [-4.22, 12.09, 23.03], [1.18, 4.39, 23.2], [0.87, 2.85, 21.69], [-0.98, 3.83, 21.42]], "largest_force_eV_per_A": 0.058}, "notes_on_the_results": {"warnings": ["The joined cell has rearranged, moving an atom of Hf in Hf₃Ge₂ by 1.3 Å, and another search could end elsewhere."]}, "run_times": ["structure search with the learned potential PET-MAD and D3 (150 atoms): 378 s on 16 vCPUs (AMD EPYC).", "r²SCAN+rVV10 relaxation of a slab in our DFT code, 7 runs (60 to 150 atoms): 87 to 1,047 s each on 16 vCPUs (AMD EPYC).", "r²SCAN+rVV10 single point of a slab in our DFT code, 7 runs (60 to 150 atoms): 76 to 564 s each on 16 vCPUs (AMD EPYC, Intel Xeon)."]}